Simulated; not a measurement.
{"film": "amorphous InGaZnO₄ of low density (5.24 g/cm³)", "defect": "an oxygen vacancy", "method": "Plane-wave PAW DFT in VASP 6.6.1, with the potentials In_d, Ga_d_GW, Zn, O and H, at 450 eV, in a periodic amorphous cell of about 72 metal atoms, made self-consistent at the one k-point (¼, ¼, ¼). Each run begins with a rough one in PBEsol, which in a charged cell gives a BRMIX warning, as it starts from neutral atoms. Every run is a single point at a structure that r²SCAN relaxed in our DFT code, in a cell that a learned potential had quenched. A defect's structure is a minimum from a search about one site. It needn't be the lowest there, nor its charge the stable one. The cell has one defect for about 100 O, and a uniform background cancels any charge. Its O are matched to the perfect film's by the least movement, which also names any vacant site, and a distance from the defect is from the nearest of that site and its H. The O K edge is the absorption of X-rays by one O's 1s electron, in the dipole approximation, as the mean of three polarisations. The cell is made self-consistent, without spin, with a whole 1s electron or half of one taken from that O and from the cell, in the meta-GGA r²SCAN or LAK. With that density held, the empty levels are found at four special k-points. A line's energy is its level, plus the cost in total energy of the whole hole in the same functional, plus one constant for each method, which puts crystalline ZnO's highest peak at 537.6 eV, the median of seven published spectra, which span 1.1 eV. Lines are Gaussians, 1 eV wide at half height, and there are no vibrations or excitations of a second electron. Everything is for 528 to 548 eV. The edge is where the cross-section first reaches 0.25 Mb, the mean energy is weighted by it, and a peak is a maximum that stands out by 3% of the highest. An initial-state shift is the depth of r²SCAN's 1s level with no hole, less the mean in the perfect cell. For that, the levels of the half of the atoms that lie furthest from the defect are aligned with the perfect cell's. The O is the hydroxyl's, or at a vacancy the one within 4 Å whose level the vacancy changes most, up or down. It's compared with the O at the same site of the perfect film. A film's spectrum would be the mean over all its O. In, Ga and Zn count as bonded to O within 2.65, 2.35 and 2.5 Å, and to H within 2.45, 2.2 and 2.25, and H to O within 1.3.", "film's_making": "The film is modelled by 8 cubic, periodic and stoichiometric cells of 168 atoms, with no surface and no hydrogen of their own. A learned potential cooled each from a melt, at 10 K/ps from 1,900 to 700 K, in a swollen box that it then released, which left it less dense, with wider voids. r²SCAN relaxed the cells to zero pressure, though a cube keeps a shear stress of about 1 GPa, and aged them: it put a vacancy (neutral, and +2) or a proton at each O, or a hydride beside each metal atom, relaxed, undid that and relaxed again, and kept any form that was over 0.04 eV lower with no O–O or metal–metal bond. A wider search can still find lower ones. A sputtered or ALD film isn't made so, and its structure may differ.", "known_errors": "At three sites in r²SCAN with a whole hole, a 3×3×3 mesh in place of the four k-points changed the cross-section by 1% on average, and moved the edge and peaks by at most 0.1 eV, though a faint peak can come or go. No larger cell was tried, and no second code has repeated a spectrum.", "lab_check": "Six measured peaks of crystalline β-Ga₂O₃, In₂O₃ and Mg(OH)₂ were compared with our nearest ones. On the scale that we had fixed beforehand, from the highest peaks of ZnO and MgO, r²SCAN's with a whole hole were 1.0 eV off on average, or 30% of the peaks' spacing, which misses our bar of 15%. That matched different peaks of MgO, so after seeing the spectra we set the scale here on ZnO alone. On it the miss is 0.5 eV (15%) with a whole hole in either functional, which is no fresh test. Half a hole does as well on the oxides, but gives no separate first peak in the hydroxide. The heights weren't checked, and we found no measured spectrum of a film like these or of a defect.", "series": "O K edges: oxygen vacancies in amorphous InGaZnO₄ of low density (5.24 g/cm³)", "cell": {"name": "cell 3, site 144", "atoms_with_no_defect": "In24 Ga24 Zn24 O96", "side_Å": 13.47, "film's_density_g/cm³": 5.24}, "charge": "0", "metals_about_the_vacant_site_in_the_perfect_film": "In2Zn2", "atoms_within_4_Å_of_the_defect_or_described_below,_by_their_numbers_in_this_cell,_xyz_in_Å": "the vacant site: 0.00 0.00 0.00; In 19: 1.50 -0.75 -0.51; In 20: 0.35 -0.53 2.10; Zn 59: 0.80 2.32 0.06; Zn 54: -1.80 0.95 -1.56; O 162: 2.41 1.22 -0.24; O 131: -0.81 2.43 -0.94; O 96: 0.19 1.72 2.13; O 119: -2.83 0.83 0.21; O 147: 1.81 -2.05 2.03; O 114: -1.30 -1.33 3.00; O 103: 2.70 -1.25 -2.08; O 128: -2.99 -2.12 0.32; O 85: -2.50 0.13 -3.06; O 164: 1.95 0.19 3.47", "about_this_form": ["A wider search in r²SCAN has since found a lower form at this site and charge."], "O": "atom 147", "is": "the most changed O within 4 Å", "neighbours_(and_how_many_O_each_metal_has)": "Ga at 1.88 Å (4 O), Ga at 1.92 Å (5 O), In at 2.11 Å (4 O)", "from_the_defect_Å": 3.41, "in_the_perfect_film": "Ga at 2.02 Å (5 O), Ga at 2.08 Å (4 O), In at 2.14 Å (4 O), In at 2.24 Å (5 O)", "moved_from_there_Å": 0.56, "initial-state_shift_in_r²SCAN_eV": 0.02, "of_which_the_change_from_the_perfect_film_eV": -1.1, "absorption_in_the_perfect_film": {"cross-section_in_Mb_at_every_0.5_eV_from_528_eV": {"r²SCAN, whole hole": "0.00 0.00 0.00 0.00 0.00 0.02 0.15 0.28 0.37 0.60 0.67 0.66 0.73 0.77 0.80 0.99 1.26 1.14 0.78 0.65 0.73 0.75 0.62 0.50 0.44 0.43 0.47 0.48 0.41 0.33 0.31 0.30 0.28 0.29 0.34 0.37 0.34 0.34 0.35 0.37 0.40", "r²SCAN, half a hole": "0.00 0.00 0.00 0.00 0.00 0.04 0.16 0.30 0.47 0.66 0.69 0.62 0.63 0.67 0.78 1.11 1.40 1.22 0.95 0.95 1.07 1.03 0.83 0.65 0.56 0.61 0.66 0.59 0.48 0.42 0.39 0.34 0.34 0.39 0.43 0.39 0.38 0.39 0.41 0.44 0.42", "LAK, whole hole": "0.00 0.00 0.00 0.00 0.00 0.05 0.19 0.26 0.39 0.62 0.67 0.68 0.68 0.70 0.79 1.05 1.27 1.06 0.72 0.62 0.67 0.66 0.57 0.48 0.42 0.44 0.49 0.47 0.39 0.32 0.31 0.30 0.28 0.30 0.35 0.36 0.32 0.32 0.33 0.37 0.39"}, "peaks_in_eV_(and_Mb)": {"r²SCAN, whole hole": "536.1 (1.28), 538.3 (0.77), 541.3 (0.48)", "r²SCAN, half a hole": "532.8 (0.70), 536.0 (1.40), 538.1 (1.09), 540.9 (0.66), 544.9 (0.43)", "LAK, whole hole": "536.0 (1.27), 538.2 (0.68), 541.1 (0.49), 545.3 (0.36)"}, "edge_eV": {"r²SCAN, whole hole": 531.31, "r²SCAN, half a hole": 531.3, "LAK, whole hole": 531.27}, "mean_energy_eV": {"r²SCAN, whole hole": 538.3, "r²SCAN, half a hole": 538.54, "LAK, whole hole": 538.25}}, "absorption_with_the_defect": {"cross-section_in_Mb_at_every_0.5_eV_from_528_eV": {"r²SCAN, whole hole": "0.00 0.00 0.00 0.00 0.01 0.07 0.19 0.24 0.32 0.36 0.35 0.41 0.53 0.69 0.93 1.04 0.90 0.81 0.88 1.01 0.95 0.73 0.62 0.62 0.65 0.58 0.50 0.44 0.41 0.40 0.40 0.41 0.44 0.43 0.36 0.31 0.31 0.32 0.37 0.41 0.37", "r²SCAN, half a hole": "0.00 0.00 0.00 0.00 0.05 0.17 0.27 0.33 0.38 0.34 0.32 0.36 0.44 0.61 0.80 0.90 0.85 0.82 0.99 1.24 1.19 0.98 0.88 0.89 0.83 0.73 0.65 0.59 0.53 0.51 0.51 0.54 0.56 0.48 0.40 0.37 0.36 0.41 0.46 0.44 0.42", "LAK, whole hole": "0.00 0.00 0.00 0.00 0.01 0.10 0.21 0.28 0.36 0.34 0.32 0.38 0.50 0.67 0.92 1.02 0.91 0.84 0.88 0.92 0.80 0.65 0.60 0.62 0.65 0.57 0.49 0.45 0.42 0.41 0.40 0.41 0.43 0.40 0.33 0.29 0.29 0.31 0.38 0.39 0.36"}, "peaks_in_eV_(and_Mb)": {"r²SCAN, whole hole": "535.4 (1.04), 537.6 (1.03), 539.9 (0.65), 544.2 (0.45), 547.4 (0.41)", "r²SCAN, half a hole": "532.0 (0.38), 535.5 (0.90), 537.6 (1.26), 543.8 (0.56)", "LAK, whole hole": "532.1 (0.36), 535.4 (1.03), 537.4 (0.92), 539.9 (0.65), 547.3 (0.40)"}, "edge_eV": {"r²SCAN, whole hole": 531.58, "r²SCAN, half a hole": 530.82, "LAK, whole hole": 531.3}, "mean_energy_eV": {"r²SCAN, whole hole": 538.79, "r²SCAN, half a hole": 539.07, "LAK, whole hole": 538.75}}, "change_from_the_perfect_film_eV": {"edge": {"r²SCAN, whole hole": 0.27, "r²SCAN, half a hole": -0.48, "LAK, whole hole": 0.03}, "mean energy": {"r²SCAN, whole hole": 0.5, "r²SCAN, half a hole": 0.53, "LAK, whole hole": 0.5}}, "run_times": ["r²SCAN ground state, with core levels and field gradients, in VASP, 2 runs (167 to 168 atoms): 841 to 925 s each on 16 vCPUs (AMD EPYC, Intel Xeon).", "r²SCAN single point with a core hole, and its absorption at that density, in VASP, 2 runs (167 to 168 atoms): 2,216 to 3,302 s each on 16 vCPUs (AMD EPYC, Intel Xeon).", "r²SCAN single point with half a core hole, and its absorption at that density, in VASP, 2 runs (167 to 168 atoms): 1,913 to 2,899 s each on 16 vCPUs (AMD EPYC).", "LAK single point with a core hole, and its absorption at that density, in VASP, 2 runs (167 to 168 atoms): 3,397 to 3,864 s each on 16 vCPUs (AMD EPYC).", "LAK ground state, with core levels and field gradients, in VASP, 2 runs (167 to 168 atoms): 799 to 875 s each on 16 vCPUs (AMD EPYC)."]}